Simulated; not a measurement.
{"formula": "Fr5NbO4F2", "space_group": "Amm2", "property": "refractive index and optical absorption", "method": {"name": "r²SCAN+rVV10 by independent particles, moved to HSE06's gap, without excitons, local fields, phonons or spin–orbit coupling", "program": "dft", "known_error": "In our tests on 54 crystals with direct gaps over 1.2 eV, it missed the refractive index measured below the gap by 3% on average, while Abbe numbers were about a quarter too high, and absorption near the edge was often only half the measured."}, "notes": ["The onsets share the error of HSE06's gap. In our tests on 35 oxides of early transition metals to which it gave over 4 eV, HSE06's gap was always wider than the measured one, mostly an edge of absorption, by 1.0 eV on average.", "The remaining notes are on the crystal's structure and ground state.", "Nearly all the compounds of Fr from which the hull is built are copies of like elements' compounds, so a missing competing phase is likelier than usual.", "In a wide-gap oxide of Ti, V, Nb, Ta, Mo or W, the gap in r²SCAN+rVV10 is typically 0 to 15% below the measured edge of absorption, by our tests."], "caution": "Some of these results are doubtful; see the notes after them.", "values": {"refractive_index_at_long_wavelengths": 1.73, "electronic_permittivity": 2.99, "refractive_index_at_589_nm": 1.75, "refractive_index_at_589_nm_by_polarisation": {"along a": 1.75, "along b": 1.76, "along c": 1.75}, "birefringence_at_long_wavelengths": 0.012, "birefringence_at_589_nm": 0.013, "abbe_number": 45, "onset_of_direct_absorption_at_1_per_μm_eV": 5.2, "onset_above_band_gap_eV": 0.67, "onset_of_direct_absorption_at_10_per_μm_eV": 6.56, "direct_absorption_at_589_nm_per_μm": 0, "efficiency_of_an_ideal_solar_cell_0.5_μm_thick_by_direct_absorption_percent": 0.0}, "structure": {"cell": {"a": 8.527, "b": 10.895, "c": 7.057}, "sites": [["Fr", "2a", 0, 0, 0], ["Fr", "8f", 0.2643, 0.1788, 0.4973], ["Nb", "2b", 0.5, 0, 0.0029], ["O", "4c", 0.3227, 0, 0.1556], ["O", "4e", 0.5, 0.1389, 0.8494], ["F", "4d", 0, 0.2315, 0.7562]], "relaxed_in": "r²SCAN+rVV10", "starting_structure": "a guess, made by putting other elements into another crystal's structure, with its cell estimated from like compounds, by learned potentials and a fit to DFT's volumes"}, "ground_state": {"method": "r²SCAN+rVV10", "program": "dft", "energy_above_hull_meV_per_atom": 31, "magnetic_order": "none"}, "notes_on_the_results": {"notes": ["Every transition is moved up by 0.97 eV, which makes the least direct gap 4.54 eV, as in HSE06. That is also its band gap, to within 0.02 eV.", "The transition across r²SCAN+rVV10's least direct gap, at Γ, is forbidden or nearly so: its Kane energy 2|p|²/m is under 0.01 eV. The first transition at that point whose mean Kane energy is 1 eV or more lies 1.64 eV higher.", "Direct absorption that is under 1 per μm, but can still matter in a thick piece, begins at the least direct gap of 4.54 eV.", "Some polarisation reaches 1 per μm at 5.15 eV, and at 5.26 eV all of them do, a spread of 0.11 eV. By axis, it is first reached at 5.15 eV along a, 5.16 eV along b and 5.26 eV along c.", "Up to 12 eV, the mean ε₂, smoothed by 0.1 eV, has peaks of 3.5 at 7.2 eV and 3.1 at 9.2 eV.", "Spin–orbit coupling, which is left out, narrows the least direct gap by 0.06 eV, and may move the onsets by as much."]}, "run_times": {"this_property": ["HSE06 single point with band energies (12 atoms, 3×3×3 k-mesh, bands at 6 k-points): 25 s on 32 vCPUs (Intel Xeon).", "r²SCAN+rVV10 single point with independent-particle optics, 2 runs (12 atoms, 48 k-points): 90 s (1 k-point for the optics, 35 empty bands) and 11 min (64 empty bands, k·p interpolation between the k-points) on 4 vCPUs (Intel Xeon).", "Together these used 62 vCPU-minutes."]}}